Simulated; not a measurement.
{"formula": "Gd6RuSi2S14", "space_group": "P3", "property": "Mössbauer parameters", "of": {"nucleus": "155Gd"}, "method": {"name": "r²SCAN", "program": "dft", "known_error": "In our tests its isomer shifts missed 17 measured ones by 0.02 mm/s on average, of a range of 0.7."}, "notes": ["The parameters are for atoms at rest. Velocities are for the γ ray of 86.5 keV. The coupling is eQVzz, for the ground level's tabulated quadrupole moment Q of +1270 mb (Stone, IAEA, INDC(NDS)-0833, 2021). A site's number counts its element's sites in the structure's order.", "The isomer shift is against a source in SmPd₃, from the density at the nucleus by a straight line that is fitted to the measured shifts of 17 sites. Thirteen of those sites are in closely related silicides, and none is in an oxide. In our tests on three metals, Vzz was 0.4 to 1.6 times the measured one.", "Spin–orbit coupling is left out, which can move the gradients at and beside Gd. In our tests it moved some heavy elements' by next to nothing, and Bi's in Bi₂Se₃ by over half.", "The gradients are those of the magnetic state, whose order, uneven filling of the orbitals or slight distortion can give a site a gradient or an asymmetry that the structure's symmetry forbids.", "Where the asymmetry is near 1, the signs and Vzz's axis say little.", "The remaining notes are on the crystal's structure and ground state.", "The gap in r²SCAN is typically 20 to 30% too narrow, by our tests.", "r²SCAN can choose the wrong magnetic order, or give one to a crystal that really has none."], "caution": "The crystal's structure or ground state is in some doubt; see the notes after the results.", "structure": {"cell": {"a": 9.904, "c": 5.685}, "sites": [["Gd", "3d", 0.127, 0.3541, 0], ["Gd", "3d", 0.356, 0.2285, 0.492], ["Ru", "1a", 0, 0, 0.2731], ["Si", "1b", "1/3", "2/3", 0.4065], ["Si", "1c", "2/3", "1/3", 0.9111], ["S", "1b", "1/3", "2/3", 0.7747], ["S", "1c", "2/3", "1/3", 0.2795], ["S", "3d", 0.0849, 0.2425, 0.4988], ["S", "3d", 0.1073, 0.5837, 0.2612], ["S", "3d", 0.2405, 0.1518, 0.0371], ["S", "3d", 0.5214, 0.1071, 0.7666]], "relaxed_in": "r²SCAN", "starting_structure": "a guess, made by putting other elements into another crystal's structure, and relaxing or resizing it with learned potentials"}, "values": {"sites": {"Gd1": {"isomer_shift_mm_per_s": 0.61, "quadrupole_coupling_mm_per_s": 4.53, "Vzz_1e21_V_per_m2": 10.3, "asymmetry": 0.92, "Vzz_axis": "at 62° to its shortest bond (to S)"}, "Gd2": {"isomer_shift_mm_per_s": 0.6, "quadrupole_coupling_mm_per_s": -5.77, "Vzz_1e21_V_per_m2": -13.1, "asymmetry": 0.85, "Vzz_axis": "at 47° to its shortest bond (to S)"}}, "mean_isomer_shift_mm_per_s": 0.61}, "ground_state": {"method": "r²SCAN", "program": "dft", "energy_above_hull_meV_per_atom": 0, "magnetic_order": "ferrimagnetic", "kind_of_order_is_decided_in_this_method": false}, "notes_on_the_results": {"notes": ["No hyperfine field is given, since in our tests at Eu and Gd its contact part was 3 to 8 times the whole measured field.", "The remaining notes are on the crystal's structure and ground state.", "The magnetic order is undecided, since the lowest states are too close to rank with confidence.", "The gap depends on the order: in r²SCAN and on the same k-points, another state, with opposed spins and no net moment, has a gap that is 0.06 eV wider."]}, "run_times": {"this_property": ["r²SCAN single point with electric field gradients (23 atoms, 128 k-points, spin-polarised): 7.9 min on 16 vCPUs (Intel Xeon)."]}}